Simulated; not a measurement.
{"series": "A film of a tetragonal (P4mm) perovskite-type crystal (001), 17 cation planes thick, ending in BO₂, at the polar bulk's lattice, on SrO-ended SrRuO₃(001) and under Ag(001)", "what_changes": "the film", "about": "These values are gathered from the members' own records, and the series may have further members that aren't given here. A pair of members is compared in the methods that have both. The methods disagree on it if two put it in opposite orders, each by more than any stated margin, and it's otherwise too close to tell if one is within that margin. Signs are counted likewise. A percentage is null where the mean size is within the margin. Agreement between methods doesn't show that they're right.", "quantities": [{"quantity": "the electron barrier at the top electrode, with the polarisation pointing away from it, with HSE06's band edges, in eV", "methods_and_checks": ["Each is a shorted, periodic stack at 0 K, relaxed in r²SCAN+rVV10 in VASP from one domain, with interfaces that the learned potential PET-MAD proposed. The other methods are single points on that structure. The electrodes are strained onto the film, by amounts and in cells that can differ between members. An alloy is one ordered arrangement. A stack with an electrode of pure Fe, Co or Ni has collinear spin, and any other has no spin, even if it's magnetic. A barrier is the distance from the Fermi level to the film's band edge, extrapolated to its outermost cations along the straight line of the electrostatic potential at its middle's atoms, whose slope is the field. In a polar (001) fluorite that line is fitted with a tail from each face, which falls to 31% a plane, so its field is the one that the middle would have without the faces' distortions. The values with HSE06's edges are r²SCAN+rVV10's, moved by HSE06's shift of the edge in the film's bulk, so for one bulk their changes are r²SCAN+rVV10's own. These ideal interfaces miss our marks against measured ones, which are rough, oxidised and full of defects. Our 52 barriers with HSE06's edges are a mean of 0.6 eV (28%) off, counting three that we couldn't calculate as wholly wrong, and their changes between electrodes 0.47 eV (94%), with 71% of signs right. In GaN the Fermi level always came out too near the valence band, by up to 1.2 eV. In our own tests, HSE06 in the whole stack differed from its edges alone by a mean of 0.15 eV, and by up to 0.7 (25%). An electrode twice as thick moved two stacks' barriers by up to 0.07 eV (3%), and Quantum ESPRESSO matched VASP's PBEsol barriers to a mean of 0.01 eV (under 1%). Faces of nearly the same energy can have very different barriers, and the search can miss a lower one. Between HfO₂, Hf₀.₅Zr₀.₅O₂ and ZrO₂ on one electrode, beyond the usual shift between those films, 30% of the barriers differed by over 0.25 eV (14% of their mean), and the worst by 2.5 eV, which can reverse the change on switching. So such a difference may come from the face that was found, and not from the film or electrode."]}, {"quantity": "the electron barrier at the top electrode, with the polarisation pointing away from it, in eV", "methods_and_checks": ["Each is a shorted, periodic stack at 0 K, relaxed in r²SCAN+rVV10 in VASP from one domain, with interfaces that the learned potential PET-MAD proposed. The other methods are single points on that structure. The electrodes are strained onto the film, by amounts and in cells that can differ between members. An alloy is one ordered arrangement. A stack with an electrode of pure Fe, Co or Ni has collinear spin, and any other has no spin, even if it's magnetic. A barrier is the distance from the Fermi level to the film's band edge, extrapolated to its outermost cations along the straight line of the electrostatic potential at its middle's atoms, whose slope is the field. In a polar (001) fluorite that line is fitted with a tail from each face, which falls to 31% a plane, so its field is the one that the middle would have without the faces' distortions. These ideal interfaces miss our marks against measured ones, which are rough, oxidised and full of defects. Our 52 barriers with HSE06's edges are a mean of 0.6 eV (28%) off, counting three that we couldn't calculate as wholly wrong, and their changes between electrodes 0.47 eV (94%), with 71% of signs right. In GaN the Fermi level always came out too near the valence band, by up to 1.2 eV. In our own tests, HSE06 in the whole stack differed from its edges alone by a mean of 0.15 eV, and by up to 0.7 (25%). An electrode twice as thick moved two stacks' barriers by up to 0.07 eV (3%), and Quantum ESPRESSO matched VASP's PBEsol barriers to a mean of 0.01 eV (under 1%). Faces of nearly the same energy can have very different barriers, and the search can miss a lower one. Between HfO₂, Hf₀.₅Zr₀.₅O₂ and ZrO₂ on one electrode, beyond the usual shift between those films, 30% of the barriers differed by over 0.25 eV (14% of their mean), and the worst by 2.5 eV, which can reverse the change on switching. So such a difference may come from the face that was found, and not from the film or electrode."], "members": [{"member": "BaTiO₃", "note": "Its cell has 16 Å², with an electrode strained by up to 3%. Polarised upwards: Its polarisation reversed. It has doubts on the k-mesh and spin. ", "r²SCAN+rVV10": -0.05, "PBEsol": -0.06, "LDA": -0.08, "RPBE": -0.05, "TASK": -0.01}, {"member": "PbTiO₃", "note": "Its cell has 15 Å², with an electrode strained by up to 5%. Polarised upwards: Its polarisation reversed. The film is reconstructed at the face that the polarisation points away from, which can move a barrier by several tenths of an eV. It has doubts on the k-mesh. ", "r²SCAN+rVV10": 0.88, "PBEsol": 0.74, "LDA": 0.69, "RPBE": 0.77, "TASK": 1.03}], "agreement": {"margin": 0.05, "all methods": {"on_each_member's_sign": {"agree": 1, "disagree": 0, "too_close_to_tell": 1}, "on_each_pair's_order": {"agree": 1, "disagree": 0}}, "PBEsol against r²SCAN+rVV10": {"on_each_member's_sign": {"agree": 1, "disagree": 0, "too_close_to_tell": 1}, "on_each_pair's_order": {"agree": 1, "disagree": 0}, "mean_difference": -0.075, "mean_absolute_difference_as_percent_of_the_mean_size": 16.1, "mean_absolute_difference_in_changes_between_members_as_percent_of_their_mean_size": 14.0}, "LDA against r²SCAN+rVV10": {"on_each_member's_sign": {"agree": 1, "disagree": 0, "too_close_to_tell": 1}, "on_each_pair's_order": {"agree": 1, "disagree": 0}, "mean_difference": -0.11, "mean_absolute_difference_as_percent_of_the_mean_size": 23.7, "mean_absolute_difference_in_changes_between_members_as_percent_of_their_mean_size": 17.2}, "RPBE against r²SCAN+rVV10": {"on_each_member's_sign": {"agree": 1, "disagree": 0, "too_close_to_tell": 1}, "on_each_pair's_order": {"agree": 1, "disagree": 0}, "mean_difference": -0.055, "mean_absolute_difference_as_percent_of_the_mean_size": 11.8, "mean_absolute_difference_in_changes_between_members_as_percent_of_their_mean_size": 11.8}, "TASK against r²SCAN+rVV10": {"on_each_member's_sign": {"agree": 1, "disagree": 0, "too_close_to_tell": 1}, "on_each_pair's_order": {"agree": 1, "disagree": 0}, "mean_difference": 0.095, "mean_absolute_difference_as_percent_of_the_mean_size": 20.4, "mean_absolute_difference_in_changes_between_members_as_percent_of_their_mean_size": 11.8}}}, {"quantity": "the upward polarisation in the film's middle, as a share of the bulk's at the same strain, after relaxing from the upward state", "methods_and_checks": ["Each is a shorted, periodic stack at 0 K, relaxed in r²SCAN+rVV10 in VASP from one domain, with interfaces that the learned potential PET-MAD proposed. The other methods are single points on that structure. The electrodes are strained onto the film, by amounts and in cells that can differ between members. An alloy is one ordered arrangement. A stack with an electrode of pure Fe, Co or Ni has collinear spin, and any other has no spin, even if it's magnetic. The barriers' changes on switching also miss our mark. Eight are a mean of 0.7 eV (130%) from measured ones, which is worse than guessing no change. SrRuO₃'s screening length on BaTiO₃ is 2.1 and 3.4 times two measured ones. An electrode twice as thick moved two stacks' changes by 0.05 eV (14 and 10%). Faces of nearly the same energy can have very different barriers, and the search can miss a lower one. Between HfO₂, Hf₀.₅Zr₀.₅O₂ and ZrO₂ on one electrode, beyond the usual shift between those films, 30% of the barriers differed by over 0.25 eV (14% of their mean), and the worst by 2.5 eV, which can reverse the change on switching. So such a difference may come from the face that was found, and not from the film or electrode."], "members": [{"member": "BaTiO₃", "note": "Its cell has 16 Å², with an electrode strained by up to 3%. Polarised upwards: Its polarisation reversed. It has doubts on the k-mesh and spin. ", "r²SCAN+rVV10": -1.03}, {"member": "PbTiO₃", "note": "Its cell has 15 Å², with an electrode strained by up to 5%. Polarised upwards: Its polarisation reversed. The film is reconstructed at the face that the polarisation points away from, which can move a barrier by several tenths of an eV. It has doubts on the k-mesh. ", "r²SCAN+rVV10": -0.74}]}, {"quantity": "the downward polarisation in the film's middle, as a share of the bulk's at the same strain, after relaxing from the downward state", "methods_and_checks": ["Each is a shorted, periodic stack at 0 K, relaxed in r²SCAN+rVV10 in VASP from one domain, with interfaces that the learned potential PET-MAD proposed. The other methods are single points on that structure. The electrodes are strained onto the film, by amounts and in cells that can differ between members. An alloy is one ordered arrangement. A stack with an electrode of pure Fe, Co or Ni has collinear spin, and any other has no spin, even if it's magnetic. The barriers' changes on switching also miss our mark. Eight are a mean of 0.7 eV (130%) from measured ones, which is worse than guessing no change. SrRuO₃'s screening length on BaTiO₃ is 2.1 and 3.4 times two measured ones. An electrode twice as thick moved two stacks' changes by 0.05 eV (14 and 10%). Faces of nearly the same energy can have very different barriers, and the search can miss a lower one. Between HfO₂, Hf₀.₅Zr₀.₅O₂ and ZrO₂ on one electrode, beyond the usual shift between those films, 30% of the barriers differed by over 0.25 eV (14% of their mean), and the worst by 2.5 eV, which can reverse the change on switching. So such a difference may come from the face that was found, and not from the film or electrode."], "members": [{"member": "BaTiO₃", "note": "Its cell has 16 Å², with an electrode strained by up to 3%. Polarised upwards: Its polarisation reversed. It has doubts on the k-mesh and spin. ", "r²SCAN+rVV10": 1.04}, {"member": "PbTiO₃", "note": "Its cell has 15 Å², with an electrode strained by up to 5%. Polarised upwards: Its polarisation reversed. The film is reconstructed at the face that the polarisation points away from, which can move a barrier by several tenths of an eV. It has doubts on the k-mesh. ", "r²SCAN+rVV10": 0.73}]}]}